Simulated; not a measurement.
{"formula": "LaI", "space_group": "P6_3/mmc", "property": "plasma frequency and Fermi velocity", "method": {"name": "r²SCAN+rVV10", "program": "The DFT code and BoltzTraP2 26.3.1", "known_error": "In our tests on 28 metals, its plasma frequencies missed the measured ones by 13% in the median and were mostly too high, most of all in the magnets Fe and FeSn, at 1.7 and 2.6 times the measured."}, "notes": ["BoltzTraP2 interpolated the bands from 3176 irreducible k-points. The sums over the Fermi surface are at 300 K, without spin–orbit coupling. The plasma frequency is Drude's, unscreened. All electrons are taken to have one mean free path λ, which isn't calculated. Correlations that make electrons heavier are left out.", "These are the figures of the magnetic order that is given, and can change much with that order.", "The remaining notes are on the crystal's structure and ground state.", "Without a U, r²SCAN+rVV10 can turn an insulating oxide or halide with moments into a metal."], "caution": "Some of these results are doubtful; see the notes after them.", "structure": {"cell": {"a": 3.952, "c": 9.796}, "sites": [["La", "2a", 0, 0, 0], ["I", "2c", "1/3", "2/3", 0.25]], "relaxed_in": "r²SCAN+rVV10", "starting_structure": "a measured one from the Crystallography Open Database"}, "values": {"plasma_frequency_eV": 1.26, "rms_fermi_velocity_1e5_m_per_s": 3.25, "resistivity_times_mean_free_path_1e-16_ohm_m2": 112, "lowest_plasma_frequency_eV": 0.26, "highest_plasma_frequency_eV": 1.53, "resistivity_times_mean_free_path_along_best_axis_1e-16_ohm_m2": 76.4, "resistivity_times_mean_free_path_along_worst_axis_1e-16_ohm_m2": null}, "ground_state": {"method": "r²SCAN+rVV10", "program": "dft", "energy_above_hull_meV_per_atom": null, "magnetic_order": "antiferromagnetic"}, "notes_on_the_results": {"notes": ["The plasma frequency is 1.53 eV in the ab plane and 0.26 along c, with a root mean square of 1.26. On their own k-mesh, these sums have 0.19 states per eV and atom at the Fermi level.", "The resistivity times λ is 76.4 × 10⁻¹⁶ Ω m² in the ab plane and 1600 along c, with a harmonic mean of 112. A product of over 999 isn't given as a value, since it is only rough, and the k-mesh's noise can make it far too low.", "In this method it has few carriers, whose number rests on a slight overlap of the bands, so these figures are only rough.", "The remaining notes are on the crystal's structure and ground state.", "The spin density's absolute value adds up to 0.56 μB per formula unit, and the moments within atomic spheres, without their signs, to 0.00. Before it's relaxed, this state lies 10.3 meV per atom below the one without spin. Another pattern of the spins is too close in energy to rank, so the pattern is in doubt, and with it the bands near the Fermi level. DFT often gives a metal weak moments that the real one lacks, so this one's may not be real.", "The ground state leaves out spin–orbit coupling, which would change its few states at the Fermi level.", "The energy above the hull has no value, since the competing phases weren't searched for spins that no one atom holds, which could lower them too."]}, "run_times": {"this_property": ["r²SCAN+rVV10 single point with band energies, 3 runs (8 atoms, 1,500 k-points, spin-polarised): from 5.5 min (bands at 99 k-points) to 8.9 min (bands at 38 k-points) on 4 vCPUs (Intel Xeon), summing to 23 min.", "r²SCAN+rVV10 single point with band energies, 12 runs (8 atoms, 1,500 k-points, spin-polarised): from 2.2 min (bands at 320 k-points) to 7.4 min (bands at 432 k-points) on 16 vCPUs (Intel Xeon), summing to 41 min.", "BoltzTraP2, band interpolation and Boltzmann transport, 5 runs (8 atoms, 16 bands): from 6 s (168 irreducible k-points) to 27 s (1,200 irreducible k-points) on 4 vCPUs (AMD EPYC), summing to 59 s.", "BoltzTraP2, band interpolation and Boltzmann transport (8 atoms, 16 bands, 3,176 irreducible k-points): 81 s on 32 vCPUs (AMD EPYC).", "Together these used 13 vCPU-hours."]}}